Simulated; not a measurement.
{"formula": "MnF3", "space_group": "C2/c", "property": "surface energy and band edges", "of": {"face": "(1 0 -1)", "termination": "F, with MnF at 1.00 Å beneath it as cut"}, "method": {"name": "r²SCAN+U (U = 1.7 eV on Mn) on a slab, with HSE06 for the band edges that are marked so", "program": "dft", "known_error": "Magnets with a gap are untested, and on ten faces of other crystals ionisation energies were on average 0.8 eV too low in r²SCAN and 0.4 eV off in HSE06, and up to 1.7 and 1.1 too low. No slab in those tests had a U."}, "notes": ["The slab was started in the crystal's magnetic order, and no other was tried at the face.", "The moments are sizes, for each element's outermost atoms, however deep those lie. Each is within a sphere whose radius is about 0.4 of its atom's shortest bond, so a change in that bond at the face changes the value by that alone.", "The cut breaks 10.9 Mn–F (2.08 Å) bonds per nm², for the two new faces together.", "In the slab's middle, the orbitals that have a U started from the crystal's own filling. Near its faces they went on from a thinner slab's, which had started from that too. The free atoms were slightly shaken. The outer ions' other fillings weren't searched, and one may lie lower.", "The slab is bare and stoichiometric. A learned potential (PET-OMat) chose its cut and starting positions, from which r²SCAN+U relaxed it, with its middle held. A reconstruction may have been missed.", "The remaining notes are on the crystal's structure and ground state.", "In our tests on five chlorides and bromides, the gap in r²SCAN with a U was up to 1.5 eV too narrow. We have tested no fluoride, whose gap may be several eV too narrow.", "r²SCAN+U can choose the wrong magnetic order, or give one to a crystal that really has none."], "caution": "Some of these results are doubtful; see the notes after them.", "values": {"surface_energy_J_per_m2": 0.54, "ionisation_energy_eV": 8.02, "electron_affinity_eV": 7.29, "ionisation_energy_hse06_eV": 9.12, "electron_affinity_hse06_eV": 6.74, "gap_at_face_eV": 0.73, "tensile_surface_stress_averaged_over_directions_N_per_m": 0.4, "outer_atoms_move_out_from_slab_middle_A": {"F": 0.07}, "moment_within_spheres_of_topmost_atoms_μB": {"Mn": 3.15}, "their_moment_within_spheres_in_the_crystal_μB": {"Mn": 3.3}}, "structure": {"cell": {"a": 8.902, "b": 5.048, "c": 5.516, "beta": 125.25}, "sites": [["Mn", "4c", 0.25, 0.25, 0], ["F", "4e", 0, 0.6303, 0.25], ["F", "8f", 0.1929, 0.0376, 0.2604]], "relaxed_in": "r²SCAN+U (U = 1.7 eV on Mn)", "starting_structure": "a measured one from the Crystallography Open Database", "slab": {"atoms": 48, "thickness_A": 16.5, "surface_cell": {"a": 5.05, "b": 7.28, "gamma": 90.0}}}, "ground_state": {"method": "r²SCAN+U", "program": "dft", "energy_above_hull_meV_per_atom": 0, "magnetic_order": "ferromagnetic"}, "notes_on_the_results": {"notes": ["In HSE06 the crystal and the slab may have their open shells in different states, so its band edges are less sure.", "The remaining notes are on the crystal's structure and ground state.", "The gap depends on the magnetic order: on the k-points of the final runs in r²SCAN+U, an order with opposed spins at +7.9 meV per Mn has a gap about 1.0 eV wider than the given order's."]}, "run_times": {"this_property": ["The learned potential PET-OMat, first guess at the structure, which DFT may not use (8 atoms): 10 s on 4 vCPUs (AMD EPYC).", "The learned potential PET-OMat, screening and relaxations of candidate slabs, 3 runs (at most 96 atoms): from 74 s (1 face) to 6.8 min (13 faces) on 16 vCPUs (AMD EPYC), summing to 11 min.", "r²SCAN+U relaxation in a fixed cell, 9 runs (spin-polarised): from 15 s (8 atoms, 360 k-points, 6 steps) to 4.1 min (48 atoms, 20 k-points, cell with vacuum, 6 steps) on 16 vCPUs, summing to 9.9 min.", "r²SCAN+U single point, 3 runs (8 atoms, spin-polarised): from 37 s (312 k-points) to 41 s (360 k-points) on 4 vCPUs (Intel Xeon), summing to 2.0 min.", "r²SCAN+U single point, 9 runs (spin-polarised, cell with vacuum): from 9 s (24 atoms, 12 k-points) to 1.8 min (48 atoms, 24 k-points) on 16 vCPUs, summing to 7.4 min.", "r²SCAN+U single point with band energies, 3 runs (spin-polarised, cell with vacuum): from 81 s (40 atoms, 36 k-points, bands at 38 k-points) to 3.9 min (48 atoms, 24 k-points, bands at 29 k-points) on 16 vCPUs, summing to 6.7 min.", "r²SCAN+U single point with band energies, 2 runs (8 atoms, bands at 1 k-point, spin-polarised): 9 s (4×4×4 k-mesh) and 16 s (192 k-points) on 4 vCPUs (Intel Xeon).", "HSE06 single point with band energies (8 atoms, 4×4×4 k-mesh, bands at 2 k-points, spin-polarised): 15 s on 16 vCPUs (AMD EPYC).", "HSE06 single point, 3 runs (spin-polarised, cell with vacuum): from 6.7 min (24 atoms, 12 k-points) to 23 min (32 atoms, 12 k-points) on 16 vCPUs (AMD EPYC), summing to 40 min.", "Together these used 20 vCPU-hours.", "These runs were for 3 cuts of its faces together."]}}